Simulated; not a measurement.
{"formula": "TiRhCuIn", "space_group": "F-43m", "property": "relaxed structure and formation energy", "method": {"name": "r²SCAN", "program": "dft", "known_error": "On alloys and other crystals with few anions or none in our tests, it missed measured formation enthalpies by 0.05 eV per atom and volumes by 1.5% on average. Its competing phases and elements may have used any of our builds. Put on one zero, their energies agreed within 0.13 meV per atom in nine of ten, but about one magnetic run in fifty ended in another state."}, "notes": ["A learned potential took the relaxation's first steps, and DFT finished it. No distortion of lower symmetry was looked for, except any that an order of spins or orbitals brings, so the crystal may be unstable against one.", "The hull is built from a list of measured and predicted phases of these elements, in the same method. Most of those were relaxed by a learned potential and then loosely by DFT, which in a few left the potential's cell as it was.", "In our tests the cohesive energies of 22 transition metals missed by 0.4 eV per atom on average, and a compound carries its elements' errors in proportion.", "The states at the Fermi level are averaged over about 0.1 eV.", "The formation energy is relative to ω-Ti (lower in r²SCAN than its usual form), fcc Rh, fcc Cu and tetragonal In.", "Our list of phases has no other structure of this formula, so none was compared."], "structure": {"cell": {"a": 6.26}, "sites": [["Ti", "4a", 0, 0, 0], ["Rh", "4c", 0.25, 0.25, 0.25], ["Cu", "4d", 0.75, 0.75, 0.75], ["In", "4b", 0.5, 0.5, 0.5]], "relaxed_in": "r²SCAN", "before_relaxation": {"source": "a calculated one from the Open Quantum Materials Database", "space_group": "F-43m", "cell": {"a": 6.306}, "sites": [["Ti", "4a", 0, 0, 0], ["Rh", "4c", 0.25, 0.25, 0.25], ["Cu", "4d", 0.75, 0.75, 0.75], ["In", "4b", 0.5, 0.5, 0.5]]}}, "values": {"formation_energy_eV_per_atom": -0.427, "energy_above_hull_meV_per_atom": 53, "cohesive_energy_eV_per_atom": 4.53, "band_gap_eV": 0.0, "states_at_fermi_level_per_eV_per_atom": 0.78, "unenhanced_sommerfeld_coefficient_mJ_per_K2_per_mol_of_atoms": 1.84, "density_g_per_cm3": 8.91, "volume_Å3_per_atom": 15.33, "magnetic_order": "none", "dimensions_of_bonding": 3, "is_polar": false, "nearest_neighbours_Å": {"Rh–In": 2.71, "Ti–Cu": 2.71, "Ti–Rh": 2.71}, "neighbours": {"Ti": "4 Rh at 2.71 Å, 4 Cu at 2.71 Å and 6 In at 3.13 Å", "Rh": "4 Ti at 2.71 Å, 4 In at 2.71 Å and 6 Cu at 3.13 Å", "Cu": "4 Ti at 2.71 Å, 4 In at 2.71 Å and 6 Rh at 3.13 Å", "In": "4 Rh at 2.71 Å, 4 Cu at 2.71 Å and 6 Ti at 3.13 Å"}, "lowest_mixture_of_other_formulas": [{"formula": "Ti2Rh3In2", "space_group": "R-3m", "share_of_atoms": 0.583, "formation_energy_eV_per_atom": -0.731, "structure_is_from": "Alexandria"}, {"formula": "Cu", "share_of_atoms": 0.188}, {"formula": "Ti2Cu2In", "space_group": "P4_2/mnm", "share_of_atoms": 0.156, "formation_energy_eV_per_atom": -0.223, "structure_is_by_analogy": true}, {"formula": "Ti2In5", "space_group": "P4/mbm", "share_of_atoms": 0.073, "formation_energy_eV_per_atom": -0.251, "structure_is_from": "the Materials Project"}], "energy_above_that_mixture_meV_per_atom": 53}, "notes_on_the_results": {"notes": ["No lower state came from starting with parallel or opposed spins."]}, "run_times": {"relaxation_and_ground_state": ["The learned potential PET-MAD, first guess at the structure, which DFT may not use (4 atoms): 10 s on 4 vCPUs (AMD EPYC).", "r²SCAN single point, 11 runs: from 6 s (4 atoms, 8×8×8 k-mesh, light settings) to 24 s (8 atoms, 256 k-points, spin-polarised, light settings) on 4 vCPUs (AMD EPYC), summing to 2.4 min.", "r²SCAN relaxation, 2 runs (4 atoms): 8 s (9×9×9 k-mesh, 4 steps) and 16 s (15×15×15 k-mesh, 2 steps) on 4 vCPUs (AMD EPYC).", "r²SCAN single point with band energies (4 atoms, 9×9×9 k-mesh, bands at 132 k-points): 11 s on 4 vCPUs (AMD EPYC).", "Together these used 13 vCPU-minutes."]}}